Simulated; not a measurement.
{"formula": "Mg3Pt4Ga4", "space_group": "Immm", "property": "relaxed structure and formation energy", "method": {"name": "r²SCAN", "program": "our DFT code", "known_error": "On alloys and other crystals with few anions or none in our tests, it missed measured formation enthalpies by 0.05 eV per atom and volumes by 1.5% on average. Its competing phases and elements may have used any of our builds. Put on one zero, their energies agreed within 0.13 meV per atom in nine of ten, but about one magnetic run in fifty ended in another state."}, "notes": ["The values with spin–orbit coupling rest on a further run, with no atom moved. All the others leave it out. In our tests on six compounds, our DFT code and VASP differed by 0.01 eV per atom on average in the coupling's effect on the formation energy.", "The hull is built from a list of measured and predicted phases of these elements, in the same method. Most of those were relaxed by a learned potential and then loosely by DFT, which in a few left the potential's cell as it was.", "In our tests the cohesive energies of 22 transition metals missed by 0.4 eV per atom on average, and a compound carries its elements' errors in proportion.", "The states at the Fermi level are averaged over about 0.1 eV.", "A label such as Mg1 counts that element's sites, in the structure's order.", "The formation energy is relative to hcp Mg, fcc Pt and α-Ga.", "Our list of phases has no other structure of this formula, so none was compared."], "values": {"formation_energy_eV_per_atom": -0.699, "energy_above_hull_meV_per_atom": 70, "cohesive_energy_eV_per_atom": 4.26, "band_gap_eV": 0.0, "states_at_fermi_level_per_eV_per_atom": 0.37, "unenhanced_sommerfeld_coefficient_mJ_per_K2_per_mol_of_atoms": 0.86, "density_g_per_cm3": 10.19, "volume_Å3_per_atom": 16.77, "magnetic_order": "none", "formation_energy_with_spin_orbit_eV_per_atom": -0.673, "band_gap_with_spin_orbit_eV": 0.0, "states_at_fermi_level_with_spin_orbit_per_eV_per_atom": 0.37, "dimensions_of_bonding": 3, "is_polar": false, "nearest_neighbours_Å": {"Pt–Ga": 2.49, "Mg–Pt": 2.74}, "neighbours": {"Mg1": "6 Pt (4 at 2.78 and 2 at 3.45 Å), 2 Mg at 3.19 Å and 8 Ga at 3.35 Å", "Mg2": "6 Pt (2 at 2.74 and 4 at 2.79 Å), 3 Mg (1 at 2.90 and 2 at 3.19 Å) and 4 Ga at 3.01 Å", "Pt1": "2 Ga at 2.49 Å (152° apart), 6 Mg (2 at 2.78 and 4 at 2.79 Å) and 2 Pt at 3.19 Å", "Pt2": "6 Ga (4 at 2.54 and 2 at 2.68 Å), 3 Mg (2 at 2.74 and 1 at 3.45 Å) and 2 Pt at 3.19 Å", "Ga": "4 Pt (1 at 2.49, 2 at 2.54 and 1 at 2.68 Å), 5 Ga (2 at 2.88, 2 at 3.19 and 1 at 3.37 Å) and 4 Mg (2 at 3.01 and 2 at 3.35 Å)"}, "lowest_mixture_of_other_formulas": [{"formula": "MgPtGa", "space_group": "Pnma", "share_of_atoms": 0.818, "formation_energy_eV_per_atom": -0.782, "structure_is_by_analogy": true}, {"formula": "PtGa", "space_group": "P6_3/mmc", "share_of_atoms": 0.182, "formation_energy_eV_per_atom": -0.708, "structure_is_from": "Alexandria"}], "energy_above_that_mixture_meV_per_atom": 70}, "structure": {"cell": {"a": 3.192, "b": 8.098, "c": 14.269}, "sites": [["Mg", "2a", 0, 0, 0], ["Mg", "4j", 0.5, 0, 0.3983], ["Pt", "4h", 0, 0.2182, 0.5], ["Pt", "4i", 0, 0, 0.2418], ["Ga", "8l", 0, 0.2921, 0.3305]], "relaxed_in": "r²SCAN", "before_relaxation": {"source": "a calculated one from the Alexandria database", "space_group": "Immm", "cell": {"a": 3.263, "b": 8.058, "c": 14.467}, "sites": [["Mg", "2a", 0, 0, 0], ["Mg", "4j", 0.5, 0, 0.3992], ["Pt", "4h", 0, 0.217, 0.5], ["Pt", "4i", 0, 0, 0.2445], ["Ga", "8l", 0, 0.2959, 0.3317]]}}, "notes_on_the_results": {"notes": ["DFT reaches this structure both by itself and after a learned potential has taken the relaxation's first steps. No distortion of lower symmetry was looked for, except any that an order of spins or orbitals brings, so the crystal may be unstable against one.", "No lower state came from starting with parallel or opposed spins."]}, "run_times": {"relaxation_and_ground_state": ["The learned potential PET-MAD, first guess at the structure, which DFT may not use (11 atoms): 11 s on 4 vCPUs (AMD EPYC).", "Our DFT code, r²SCAN single point, 9 runs (11 atoms): from 11 s (48 k-points, spin-polarised) to 27 s (192 k-points, spin-polarised, light settings) on 4 vCPUs (AMD EPYC), summing to 2.8 min.", "Our DFT code, r²SCAN single point, 4 runs (22 atoms, spin-polarised, light settings): from 16 s (96 k-points) to 26 s (144 k-points) on 16 vCPUs (AMD EPYC), summing to 80 s.", "Our DFT code, r²SCAN relaxation, 2 runs (11 atoms, 225 k-points): 6 s (2 steps) and 18 s (11 steps) on 16 vCPUs (AMD EPYC).", "Our DFT code, r²SCAN relaxation (11 atoms, 80 k-points, 4 steps): 14 s on 4 vCPUs (AMD EPYC).", "Our DFT code, r²SCAN single point with band energies (11 atoms, 288 k-points, bands at 205 k-points): 14 s on 16 vCPUs (AMD EPYC).", "Our DFT code, r²SCAN single point with density of states (11 atoms, 96 k-points, 768-point k-mesh for the density of states): 10 s on 16 vCPUs (AMD EPYC).", "Our DFT code, r²SCAN+SOC single point with density of states (11 atoms, 96 k-points, 768-point k-mesh for the density of states): 22 s on 16 vCPUs (AMD EPYC).", "Together these used 53 vCPU-minutes."]}}